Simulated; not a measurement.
{"reaction": "Sb(OEt)3 → Sb(OEt)2 + OEt", "what": "Loss of OEt from triethoxoantimony as a radical, in the gas", "ligands": {"OEt": "ethoxo"}, "about": "Each species is calculated as one uncharged molecule in vacuum, in its lowest form found, whatever its form in a real solid, liquid or vapour. Molecules are chosen to fill series, and some have never been made.", "series": ["Loss of OEt from M(OEt)3 as a radical, in the gas", "Loss of X from SbX3 as a radical, in the gas", "Loss of OEt from Sb(OEt)Z2 as a radical, in the gas"], "method": {"program": "The DFT code, in Gaussian basis sets, with all electrons and scalar relativity (X2C).", "structures": "Shapes, conformers and spins were searched with the learned potential OrbMol-v2. The lowest few of each spin were then relaxed in PBE0-D3(BJ), which also gave the harmonic vibrations. That used x2c-TZVPPall on C and H, and the energies' basis on other atoms.", "energies": "Single points on those structures, each with a search for lower electronic states, in x2c-TZVPPall (quadruple zeta from K on) with added diffuse functions, and with no counterpoise correction. Open shells are unrestricted, and so is a singlet where that lowers it. Each species has the spin that is lowest in ωB97M-V, which is the main method. ωB97M(2) is a double hybrid.", "CCSD(T)": "On restricted Hartree–Fock orbitals, in x2c-TZVPPall, plus MP2's change on going to x2c-QZVPPall with added diffuse functions. Hf to Hg instead have cc-pwCVTZ-PP and cc-pwCVQZ-PP, with core potentials. The valence is correlated, with any shells just under it, and the rest is frozen. It isn't extrapolated to a complete basis.", "thermal_terms": "An ideal gas at 1 bar, of rigid rotors with PBE0-D3(BJ)'s unscaled harmonic vibrations. The entropy of modes under about 100 cm⁻¹ is damped by Grimme's formula. Only one conformer counts, so entropies and free energies of floppy molecules are rough. All the methods share these terms, and the spin–orbit shift.", "charges_and_bond_orders": "Intrinsic charges and spin populations come from the DFT code's own form of intrinsic atomic orbitals, and bond orders are Wiberg–Mayer indices in similar orbitals.", "spin_orbit_coupling": "Its shift is that of self-consistent two-component PBE0, in a triple-zeta basis with spin–orbit core potentials on heavy atoms. A light degenerate radical has its first-order lowering instead, and a free F, Cl or Br atom has its hydride's shift plus that lowering (an atom's from the DFT code's built-in PBE atom)."}, "check_against_measurements": "This reaction counts as unchecked, as the check had too few cases like it. On 36 measured main-group bond enthalpies (nearly all to H, halogens or alkyls, and none of them to Ga or In), ωB97M-V is off by a mean of 10 kJ/mol (3.1%), and passes the marks that were set beforehand.", "check_of_the_search": "Of 139 random reactions that were searched again, with 2.5 times the effort and other random starts, 0 of 263 species and 2 of 32 saddles came out over 4 kJ/mol lower. The largest fall in a barrier was 41 kJ/mol (13%). The reaction enthalpies moved by a mean of 0.1 kJ/mol (0.04%). That leaves out 1 whose repeat hadn't ended.", "products_less_reactants": {"enthalpy_at_298_K_kJ_per_mol": {"ωB97M-V": 316.0, "PBE0-D3(BJ)": 300.1, "r²SCAN-D4": 299.4, "ωB97M(2)": 327.4, "CCSD(T)": 328.0}, "agreement": "The 5 values agree on its sign. They span 29 kJ/mol, or 9% of ωB97M-V's.", "its_parts_kJ_per_mol": {"ωB97M-V electronic energy": 332.0, "spin–orbit shift": -1.4, "PBE0-D3(BJ) zero-point energy": -16.4, "heating to 298 K": 1.7}, "PBE0-D3(BJ)_entropy_at_298_K_J_per_mol_K": 190, "ωB97M-V_Gibbs_energy_at_1_bar_kJ_per_mol": {"298 K": 259, "500 K": 219, "700 K": 179}, "D3(BJ)_dispersion's_part_of_PBE0's_value_kJ_per_mol": 13.0}, "the_broken_bond_in_PBE0-D3(BJ)": {"ligand": "OEt", "distances_Å": {"Sb–O": 1.96}, "bond_order": 0.72, "relaxed_force_constant_N_per_m": 300, "ligand's_intrinsic_charge_e": -0.49, "ligand's_Bader_charge_e": -0.64, "electronic_energy_to_part_the_unrelaxed_fragments_kJ_per_mol": 332, "their_relaxation_afterwards_kJ_per_mol": {"the rest": -7, "the ligand": -10}}, "ceilings_on_the_rate": {"method": "A rough ceiling, as no path was searched: the equilibrium constant, times the rate at which the two products would rejoin if every collision of hard spheres 5 Å across did so, and at most kT/h. A barrier to rejoining, a change of spin or the need to line up makes the real rate lower, perhaps by powers of ten. It's the forward rate alone, in the high-pressure limit, so a small molecule at a reactor's pressure can be far slower, and a surface far faster. The rates aren't checked against measurements, and an error of 10 kJ/mol changes one 8-fold at 300 °C. The methods share their entropies, whose error can be tenfold too, and isn't in the spread.", "200 °C": {"log10_of_the_rate_per_s": {"ωB97M-V": -15.0, "PBE0-D3(BJ)": -13.2, "r²SCAN-D4": -13.2, "ωB97M(2)": -16.3, "CCSD(T)": -16.3}, "spread_across_methods_in_powers_of_ten": 3.2, "in_ωB97M-V": {"set_by": "the products' parting", "ΔH_kJ_per_mol": 315, "log10_of_the_prefactor_of_exp(−ΔH/RT)_per_s": 19.8}}, "300 °C": {"log10_of_the_rate_per_s": {"ωB97M-V": -8.9, "PBE0-D3(BJ)": -7.5, "r²SCAN-D4": -7.4, "ωB97M(2)": -9.9, "CCSD(T)": -10.0}, "spread_across_methods_in_powers_of_ten": 2.6, "in_ωB97M-V": {"set_by": "the products' parting", "ΔH_kJ_per_mol": 314, "log10_of_the_prefactor_of_exp(−ΔH/RT)_per_s": 19.7}}, "400 °C": {"log10_of_the_rate_per_s": {"ωB97M-V": -4.6, "PBE0-D3(BJ)": -3.4, "r²SCAN-D4": -3.3, "ωB97M(2)": -5.5, "CCSD(T)": -5.6}, "spread_across_methods_in_powers_of_ten": 2.2, "in_ωB97M-V": {"set_by": "the products' parting", "ΔH_kJ_per_mol": 313, "log10_of_the_prefactor_of_exp(−ΔH/RT)_per_s": 19.7}}}, "species": [{"species": "Sb(OEt)3", "name": "triethoxoantimony", "formula": "C6H15O3Sb", "spin": "singlet", "starts_relaxed": {"by the learned potential": 48, "by DFT, until clearly higher": 3}, "in_PBE0-D3(BJ)": {"bonds_to_the_centre": [{"ligand": "OEt", "count": 1, "distances_Å": {"Sb–O": 1.95}, "bond_order": 0.75, "relaxed_force_constant_N_per_m": 307, "ligand's_intrinsic_charge_e": -0.49}, {"ligand": "OEt", "count": 1, "distances_Å": {"Sb–O": 1.936}, "bond_order": 0.78, "relaxed_force_constant_N_per_m": 326, "ligand's_intrinsic_charge_e": -0.47}, {"ligand": "OEt", "count": 1, "distances_Å": {"Sb–O": 1.96}, "bond_order": 0.72, "relaxed_force_constant_N_per_m": 300, "ligand's_intrinsic_charge_e": -0.49}], "angles_degrees": {"O–Sb–O": [93, 96, 101]}, "centre's_charge_e": {"intrinsic": 1.45, "Bader": 1.91}, "dipole_moment_D": 1.33, "highest_filled_level_eV": -7.47, "orbital_gap_eV": 6.8, "zero_point_energy_kJ_per_mol": 552.6, "entropy_at_298_K_J_per_mol_K": 515, "strongest_harmonic_infrared_bands_[cm⁻¹,km/mol]": [[613, 88], [932, 81], [1091, 306], [1127, 78], [1136, 145]], "atoms_Å": "Sb 0.000 0.000 0.000; C -0.386 -4.102 -1.075; C -0.678 -2.628 -1.218; O -0.157 -1.942 -0.096; H 0.690 -4.277 -1.029; H -0.835 -4.493 -0.160; H -0.792 -4.656 -1.924; H -0.234 -2.245 -2.145; H -1.760 -2.461 -1.285; C -1.967 1.891 -2.707; C -2.095 0.525 -2.075; O -1.714 0.558 -0.707; H -2.329 1.869 -3.737; H -0.922 2.206 -2.717; H -2.550 2.627 -2.151; H -3.135 0.184 -2.102; H -1.493 -0.196 -2.635; C 2.375 -0.399 -3.487; C 2.122 -0.428 -1.999; O 0.892 0.218 -1.732; H 2.407 0.630 -3.849; H 1.580 -0.924 -4.020; H 3.327 -0.880 -3.724; H 2.102 -1.466 -1.643; H 2.940 0.080 -1.471"}}, {"species": "Sb(OEt)2", "name": "diethoxoantimony", "formula": "C4H10O2Sb", "spin": "doublet", "⟨S²⟩_in_ωB97M-V": 0.754, "starts_relaxed": {"by the learned potential": 32, "by DFT, until clearly higher": 3}, "in_PBE0-D3(BJ)": {"bonds_to_the_centre": [{"ligand": "OEt", "count": 2, "distances_Å": {"Sb–O": 1.959}, "bond_order": 0.81, "relaxed_force_constant_N_per_m": 304, "ligand's_intrinsic_charge_e": -0.46}], "angles_degrees": {"O–Sb–O": [97]}, "centre's_charge_e": {"intrinsic": 0.92, "Bader": 1.25}, "centre's_intrinsic_spin_population": 0.9, "dipole_moment_D": 0.22, "highest_filled_level_eV": -5.45, "orbital_gap_eV": 3.04, "zero_point_energy_kJ_per_mol": 367.0, "entropy_at_298_K_J_per_mol_K": 426, "strongest_harmonic_infrared_bands_[cm⁻¹,km/mol]": [[539, 110], [1083, 169], [1125, 120], [3020, 84], [3117, 74]], "atoms_Å": "Sb 0.000 0.000 0.000; C 0.807 1.876 -3.031; C -0.326 0.900 -2.806; O 0.054 -0.164 -1.952; H 1.680 1.364 -3.440; H 1.099 2.354 -2.093; H 0.505 2.659 -3.729; H -0.627 0.444 -3.754; H -1.202 1.426 -2.406; C -3.483 -1.097 0.361; C -2.921 0.009 -0.504; O -1.837 0.670 0.124; H -2.735 -1.875 0.530; H -3.796 -0.705 1.330; H -4.347 -1.560 -0.122; H -2.621 -0.391 -1.480; H -3.685 0.771 -0.688"}}, {"species": "OEt", "name": "ethoxyl radical", "formula": "C2H5O", "smiles": "CC[O]", "spin": "doublet", "⟨S²⟩_in_ωB97M-V": 0.754}], "run_times": ["search over shapes, conformers and spins, with the learned potential OrbMol-v2, 3 runs (8 to 25 atoms): 22 to 200 s each on 4 vCPUs (AMD EPYC, Intel Xeon).", "PBE0-D3(BJ) relaxations and vibrations, in the DFT code (25 atoms): 173 s on 16 vCPUs (AMD EPYC).", "single points in four functionals, with PBE0's charges and bond orders, in the DFT code (25 atoms): 76 s on 16 vCPUs (AMD EPYC).", "PBE0-D3(BJ) relaxations and vibrations, in the DFT code (17 atoms): 252 s on 8 vCPUs (AMD EPYC).", "single points in four functionals, with PBE0's charges and bond orders, in the DFT code (17 atoms): 65 s on 8 vCPUs (AMD EPYC).", "PBE0-D3(BJ) relaxations and vibrations, in the DFT code (8 atoms): 45 s on 4 vCPUs (AMD EPYC).", "single points in four functionals, with PBE0's charges and bond orders, in the DFT code (8 atoms): 31 s on 4 vCPUs (AMD EPYC).", "PBE0 single points without and with spin–orbit coupling, in the DFT code (25 atoms): 13 s on 8 vCPUs (AMD EPYC).", "CCSD(T) in a triple-zeta basis, and MP2 in a quadruple-zeta one, in the DFT code (25 atoms): 29 s on one H200.", "PBE0 single points without and with spin–orbit coupling, in the DFT code, 2 runs (8 to 17 atoms): 19 to 67 s each on 4 vCPUs (AMD EPYC).", "CCSD(T) in a triple-zeta basis, and MP2 in a quadruple-zeta one, in the DFT code, in which at least one calculation stopped for want of memory (17 atoms): 79 s on 16 vCPUs (AMD EPYC).", "CCSD(T) in a triple-zeta basis, and MP2 in a quadruple-zeta one, in the DFT code (17 atoms): 679 s on 32 vCPUs (AMD EPYC).", "CCSD(T) in a triple-zeta basis, and MP2 in a quadruple-zeta one, in the DFT code (8 atoms): 27 s on 8 vCPUs (AMD EPYC).", "PBE0-D3(BJ) single points of the two unrelaxed fragments, in the DFT code (17 atoms): 7 s on 8 vCPUs (AMD EPYC)."]}